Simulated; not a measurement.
{"formula": "Ni3RhIr2", "space_group": "Fddd", "property": "plasma frequency and Fermi velocity", "method": {"name": "r²SCAN", "program": "The DFT code and BoltzTraP2 26.3.1", "known_error": "In our tests on 28 metals, its plasma frequencies missed the measured ones by 13% in the median and were mostly too high, most of all in the magnets Fe and FeSn, at 1.7 and 2.6 times the measured."}, "notes": ["BoltzTraP2 interpolated the bands from 4450 irreducible k-points. The sums over the Fermi surface are at 300 K, without spin–orbit coupling. The plasma frequency is Drude's, unscreened. All electrons are taken to have one mean free path λ, which isn't calculated. Correlations that make electrons heavier are left out.", "These are the figures of the magnetic order that is given, and can change much with that order."], "caution": "The crystal's structure or ground state is in some doubt; see the notes after the results.", "structure": {"origin_choice": 2, "cell": {"a": 5.131, "b": 7.477, "c": 15.393}, "sites": [["Ni", "8a", 0.125, 0.125, 0.125], ["Ni", "16g", 0.125, 0.125, 0.4576], ["Rh", "8b", 0.125, 0.125, 0.625], ["Ir", "16g", 0.125, 0.125, 0.2902]], "relaxed_in": "r²SCAN", "starting_structure": "a calculated one from the Alexandria database"}, "values": {"plasma_frequency_eV": 4.64, "rms_fermi_velocity_1e5_m_per_s": 2.97, "resistivity_times_mean_free_path_1e-16_ohm_m2": 7.84, "lowest_plasma_frequency_eV": 2.82, "highest_plasma_frequency_eV": 5.8, "resistivity_times_mean_free_path_along_best_axis_1e-16_ohm_m2": 5.47, "resistivity_times_mean_free_path_along_worst_axis_1e-16_ohm_m2": 15.3, "spin_polarisation_of_current_percent": -16}, "ground_state": {"method": "r²SCAN", "program": "dft", "energy_above_hull_meV_per_atom": 11, "magnetic_order": "ferromagnetic", "kind_of_order_is_decided_in_this_method": false}, "notes_on_the_results": {"notes": ["The plasma frequency is 5.80 eV along a, 4.79 along c and 2.82 along b, with a root mean square of 4.64.", "The resistivity times λ is 5.47 × 10⁻¹⁶ Ω m² along a, 7.43 along c and 15.3 along b, with a harmonic mean of 7.84.", "The mean plasma frequency is 3.00 eV for the majority spin and 3.54 eV for the minority spin, which add in squares. In these sums the two spins have 0.60 and 0.54 states per eV and atom, with root-mean-square velocities of 2.65 and 3.30 × 10⁵ m/s. With one relaxation time, the current's spin polarisation is 16%, in favour of the minority spin.", "The remaining notes are on the crystal's structure and ground state.", "The magnetic order is undecided, since the lowest states are too close to rank with confidence. DFT often gives a metal weak moments that the real one lacks, so this one's may not be real."]}, "run_times": {"this_property": ["r²SCAN single point with band energies, 24 runs (12 atoms, 720 k-points, spin-polarised): from 44 s (bands at 110 k-points) to 79 s (bands at 371 k-points) on 16 vCPUs (AMD EPYC), summing to 24 min.", "BoltzTraP2, band interpolation and Boltzmann transport, 4 runs (12 atoms, 26 bands): from 8 s (110 irreducible k-points) to 24 s (1,513 irreducible k-points) on 4 vCPUs (AMD EPYC), summing to 54 s.", "BoltzTraP2, band interpolation and Boltzmann transport (12 atoms, 26 bands, 4,450 irreducible k-points): 82 s on 32 vCPUs (AMD EPYC).", "Together these used 7.3 vCPU-hours."]}}